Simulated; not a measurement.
{"formula": "CsO3", "space_group": "P2_1/c", "property": "relaxed structure and formation energy", "method": {"name": "r²SCAN", "program": "dft", "known_error": "On oxides and halides in our tests, it missed measured formation enthalpies by 0.07 eV per atom and volumes by 1% on average. Its competing phases and elements may have used one too. Put on one zero, their energies agreed within 0.13 meV per atom in nine of ten, but about one magnetic run in fifty ended in another state."}, "notes": ["The hull is built from a list of measured and predicted phases of these elements, in the same method. Most of those were relaxed by a learned potential and then loosely by DFT, which in a few left the potential's cell as it was.", "A label such as O1 counts that element's sites, in the structure's order.", "The formation energy is relative to bcc Cs and O₂ molecules.", "Our list of phases has no other structure of this formula, so none was compared.", "r²SCAN can choose the wrong magnetic order, or give one to a crystal that really has none."], "caution": "Some of these results are doubtful; see the notes after them.", "values": {"formation_energy_eV_per_atom": -0.678, "energy_above_hull_meV_per_atom": 52, "cohesive_energy_eV_per_atom": 2.98, "band_gap_eV": 1.65, "gap_is_direct": false, "least_direct_gap_eV": 1.75, "density_g_per_cm3": 3.67, "volume_Å3_per_atom": 20.45, "magnetic_order": "antiferromagnetic", "kind_of_order_is_decided_in_this_method": false, "net_moment_μB_per_formula_unit": 0.0, "dimensions_of_bonding": 3, "is_polar": false, "nearest_neighbours_Å": {"O–O": 1.34, "Cs–O": 3.13}, "neighbours": {"Cs": "9 O at 3.13 to 3.31 Å [2 more O at 3.54 to 3.60 Å]", "O1": "1 O at 1.34 Å and 4 Cs (1 at 3.13, 2 at 3.15 and 1 at 3.18 Å)", "O2": "2 O at 1.34 and 1.35 Å (114° apart) and 1 Cs at 3.20 Å", "O3": "1 O at 1.35 Å and 4 Cs at 3.16 to 3.31 Å"}, "lowest_mixture_of_other_formulas": [{"formula": "CsO2", "space_group": "C2/c", "share_of_atoms": 0.625, "formation_energy_eV_per_atom": -0.957, "structure_is_from": "our own calculations"}, {"formula": "Cs(O2)4", "space_group": "Immm", "share_of_atoms": 0.375, "formation_energy_eV_per_atom": -0.352, "structure_is_by_analogy": true}], "energy_above_that_mixture_meV_per_atom": 52}, "structure": {"cell": {"a": 6.687, "b": 6.301, "c": 9.037, "beta": 120.76}, "sites": [["Cs", "4e", 0.2394, 0.2422, 0.087], ["O", "4e", 0.0884, 0.5711, 0.7892], ["O", "4e", 0.258, 0.7158, 0.8713], ["O", "4e", 0.3198, 0.7458, 0.0372]], "relaxed_in": "r²SCAN", "before_relaxation": {"source": "a calculated one from the Materials Project", "space_group": "P2_1/c", "cell": {"a": 6.901, "b": 6.49, "c": 9.268, "beta": 121.7}, "sites": [["Cs", "4e", 0.2326, 0.2459, 0.0851], ["O", "4e", 0.098, 0.5766, 0.7917], ["O", "4e", 0.2652, 0.7205, 0.8778], ["O", "4e", 0.3243, 0.7487, 0.0427]]}}, "notes_on_the_results": {"notes": ["DFT reaches this structure both by itself and after a learned potential has taken the relaxation's first steps. No distortion of lower symmetry was looked for, except any that an order of spins or orbitals brings, so the crystal may be unstable against one.", "The relaxed crystal is itself among the listed phases, one from the Materials Project, and the Materials Project or the COD lists a sample in its space group.", "The magnetic order is undecided, since the lowest states are too close to rank with confidence.", "The gap depends on the order: in r²SCAN and on the same k-points, another state, with a net moment of 0.5 μB per formula unit, has a gap that is 0.08 eV narrower.", "The band gap is indirect, from the zone-boundary point k = (0.5, 0, −0.5) to the zone-boundary point k = (0, 0.5, 0.5). The least direct gap lies at the zone-boundary point k = (0, 0.5, 0). Here k is in the reciprocal axes of the conventional cell.", "Where a spin is spread over several atoms, as here, the gap in r²SCAN was typically about half of HSE06's in our tests."]}, "run_times": {"relaxation_and_ground_state": ["r²SCAN single point, 12 runs (16 atoms): from 9 s (30 k-points, light settings) to 18 s (36 k-points, spin-polarised, light settings) on 4 vCPUs (AMD EPYC), summing to 2.8 min.", "r²SCAN single point, 10 runs (spin-polarised): from 7 s (32 atoms, 18 k-points, light settings) to 34 s (16 atoms, 120 k-points) on 16 vCPUs, summing to 2.1 min.", "r²SCAN relaxation, 2 runs (16 atoms, spin-polarised): 13 s (3×3×3 k-mesh, 5 steps) and 19 s (30 k-points, 8 steps) on 16 vCPUs (AMD EPYC).", "r²SCAN single point with band energies, 3 runs (16 atoms, 120 k-points, spin-polarised): from 15 s (bands at 15 k-points) to 26 s (bands at 114 k-points) on 16 vCPUs (AMD EPYC), summing to 64 s.", "Together these used 71 vCPU-minutes."]}}